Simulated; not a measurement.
{"formula": "ScZrRhPd", "space_group": "F-43m", "property": "optical response and colour of a metal", "method": {"name": "r²SCAN", "program": "dft", "known_error": "In our tests on 21 metals, its reflectance near 633 nm missed the measured one by 4 percentage points in the median, but by 19 to 28 in copper, TiN and AuAl₂, and in an earlier test by 38 in VN."}, "notes": ["The spectrum is that of independent particles, without local fields or spin–orbit coupling. The free electrons' damping isn't calculated, but taken as 0.1 eV. The transitions between bands are smeared by 0.1 eV, and their lifetimes, which would smooth peaks and dips, are left out.", "A reflectance is a flat surface's at normal incidence, and the colour is that of its mirror reflection in daylight. They and ε are means over polarisations. The film is free-standing and has that mean ε, and the sunlight is AM1.5G. The sphere is far smaller than the wavelength, and a value for a range is a mean over photon energy. The dip is the lowest clear local minimum from 390 to 750 nm, and its place is only rough.", "The lowest plasmon is taken as the first energy at which ε₁ rises through zero with an ε₂ under 2, or under 5 if that zero is sharp. The strongest peak of energy loss can lie far higher. Over 8 eV ε₁ often grazes zero, so the plasmon can be many eV wide, and another zero could have counted. Its energy hasn't been tested against measurement."], "values": {"unscreened_plasma_energy_of_free_electrons_eV": 5.47, "lowest_plasmon_eV": 11.11, "interband_onset_eV": null, "reflectance_percent": {"450 nm": 29, "550 nm": 42, "633 nm": 53, "650 nm": 57}, "permittivity_at_633_nm": {"ε1": -4.2, "ε2": 7.9}, "dip_in_reflectance": {"wavelength_nm": 460, "reflectance_percent": 28}, "interband_ε2": {"0.5 eV": 89, "0.75 eV": 32, "1 eV": 19, "1.25 eV": 17, "1.5 eV": 14, "2 eV": 7.5, "3 eV": 8.0, "5 eV": 13}, "plasmonic_quality_−ε1/ε2_at_633_nm": 0.54, "colour_CIELAB": {"L*": 70, "a*": 5, "b*": 16, "C*": 16}, "sunlight_absorbed_by_an_opaque_piece_percent": 40, "daylight_through_a_10_nm_film_percent": 48, "absorption_of_a_small_sphere_in_water_um2_per_um3": {"400 to 700 nm": 23, "700 to 1350 nm": 6.2}, "mean_interband_ε2_from_800_to_2500_nm": 27}, "structure": {"cell": {"a": 6.569}, "sites": [["Sc", "4a", 0, 0, 0], ["Zr", "4b", 0.5, 0.5, 0.5], ["Rh", "4c", 0.25, 0.25, 0.25], ["Pd", "4d", 0.75, 0.75, 0.75]], "relaxed_in": "r²SCAN", "starting_structure": "a calculated one from the Alexandria database"}, "ground_state": {"method": "r²SCAN", "program": "dft", "energy_above_hull_meV_per_atom": 58, "magnetic_order": "none"}, "notes_on_the_results": {"notes": ["The mean ε₁ first rises through zero at 2.39 eV, but with an ε₂ of 6.9 that is too damped to count as a plasmon. The lowest zero that is sharp, or has little loss, is the plasmon at 11.11 eV.", "Up to 8 eV, the mean ε₂ of the transitions between bands has a local peak of 17 at 4.4 eV. It is already over 1 at 0.3 eV, the lowest energy that is looked at, so no onset is given. A clear window, in which it stays under 1 just above the plasmon, is looked for only where the plasmon lies under 5 eV.", "Between 0.5 and 5 eV, a small sphere of it in water absorbs with its most prominent peak at 2.36 eV, where its cross-section for each volume is 30 μm² per μm³ and ε is −0.42 + 7.2i. By 5 eV that cross-section has risen further, to 40. The sphere's plasmon needs ε₁ near −3.5 and a small ε₂."]}, "run_times": {"this_property": ["r²SCAN single point with independent-particle optics (4 atoms, 1,024 k-points, 72 bands, k·p interpolation between the k-points): 31 s on 4 vCPUs (AMD EPYC)."]}}